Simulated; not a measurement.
{"formula": "KAgAmTe3", "space_group": "Cmcm", "property": "magnetic ground state among collinear orders", "method": {"name": "r²SCAN+rVV10", "program": "dft", "known_error": "On compounds of Ce, Yb and the actinides in our tests, it told rightly whether a magnet has a net moment or is an antiferromagnet in 29 of 41, and gave moments to 30 of 43 that have no magnetic order."}, "notes": ["The moments are spins alone, and a site's is that within a sphere whose radius is about 0.4 of its atom's shortest bond.", "A label such as Te1 counts that element's sites, in the structure's order.", "The values with spin–orbit coupling rest on a further run, with no atom moved and the spins started along c. All the others leave it out.", "Nearly all the compounds of Am from which the hull is built are copies of like elements' compounds, so a missing competing phase is likelier than usual.", "A partly filled 5f shell has several states in r²SCAN, and a calculation can end in one that is up to 0.1 eV per atom above the lowest, with another gap and another ranking of the magnetic orders. In our tests, r²SCAN's volumes for metals with moments on americium ran from 4 to 15% too large. In our tests against measurement, r²SCAN bound trivalent americium too weakly, by about 0.8 eV for each Am atom, and tetravalent by 0.4. So it can make americium divalent where it really isn't.", "The moments on americium are the spins alone, without the orbital moment. In trivalent americium, the usual kind, the orbital moment cancels the spin, so americium may really have no moment.", "DFT can miss strong correlation in the 5f bands of americium, so the real states at the Fermi level may be quite different.", "r²SCAN+rVV10 can give a metal moments that are too large, or that the real one lacks, and can choose the wrong order."], "caution": "Some of these results are doubtful; see the notes after them.", "values": {"magnetic_order": "antiferromagnetic", "kind_of_order_is_decided_in_this_method": true, "net_moment_μB_per_formula_unit": 0.0, "site_moments_μB": {"Ag": [0.09, -0.09], "Am": [6.09, -6.09], "Te1": [0.18, -0.18], "Te2": [0.21, -0.21]}, "with_spin_orbit": {"sizes_of_spin_moments_μB": {"Am": 5.85, "Te": 0.16}}, "without_it_on_the_same_k_points": {"sizes_of_spin_moments_μB": {"Am": 6.09, "Te": 0.2}}, "list_of_orders": [{"order": "the ground state's order (spins opposed in none of the Am–Am pairs at 4.47 Å, none at 5.74 Å and all at 7.94 Å)", "energy_meV_per_magnetic_atom": -14.7}, {"order": "parallel spins", "energy_meV_per_magnetic_atom": 0}, {"order": "spins opposed in none of the Am–Am pairs at 4.47 Å, half at 5.74 Å and all at 7.94 Å", "energy_meV_per_magnetic_atom": 4.2}, {"order": "spins opposed in none of the Am–Am pairs at 4.47 Å, half at 5.74 Å and none at 7.94 Å", "energy_meV_per_magnetic_atom": 18.6}, {"order": "spins opposed in all of the Am–Am pairs at 4.47 Å, none at 5.74 Å and half at 7.94 Å", "energy_meV_per_magnetic_atom": 35}]}, "structure": {"cell": {"a": 4.471, "b": 15.235, "c": 11.472}, "sites": [["K", "4c", 0, 0.2462, 0.25], ["Ag", "4c", 0, 0.5366, 0.25], ["Am", "4a", 0, 0, 0], ["Te", "4c", 0, 0.9244, 0.25], ["Te", "8f", 0, 0.3634, 0.5499]], "relaxed_in": "r²SCAN+rVV10", "starting_structure": "a guess, made by putting other elements into a structure that a learned potential had relaxed, and scaling its cell"}, "ground_state": {"method": "r²SCAN+rVV10", "program": "dft", "energy_above_hull_meV_per_atom": 54}, "notes_on_the_results": {"notes": ["By their coarse meshes of k-points, the list's energies can be several meV off.", "Spins are parallel out to 7.27 Å, and opposed in all of the Am–Am pairs at 7.94 Å and in none at 8.94 Å. The spins form alternating (010) layers, 7.6 Å apart.", "This is the lowest state found from 14 collinear starts. The list's distances and energies, per Am, are from rougher runs with fewer k-points, on the structure relaxed from parallel spins. With the full k-points, and relaxed only where that promised a gain, this state lies 19.2 meV per Am below parallel spins. Relaxing this order promised next to no gain, so its structure is the one to which the parallel start relaxed. The list leaves out further states, from +23 up."]}}